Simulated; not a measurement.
{"stack_from_the_bottom_up": "TaSi2(0001) | about 7.5 Cl atoms per nm² | TaSi2(0001)", "subject": "The electrical resistance and the adhesion of a join that holds foreign atoms, such as an etch, a precursor or the air leaves, as at the floor of a via in a chip's wiring.", "series": ["Conductors on both sides of about 7.5 Cl atoms per nm² (what changes is the conductor)", "About 7.5 foreign atoms per nm² between two crystals of TaSi2(0001) (what changes is their element)"], "method": {"structure": "Plane-wave PAW r²SCAN in our DFT code, at 0 K, with a smooth cutoff centred on 450 eV and no spin–orbit coupling. The slab has 100 atoms and 59 Å², with vacuum beyond it and a dipole correction. Its crystals share one plane lattice, at which each bulk was relaxed along the normal. Each lead's outer planes keep that bulk's spacing, and the upper ones move as one block. The rest was relaxed with 12 k-points in the plane and 0.2 eV of Gaussian smearing, without spin.", "search": "The learned potentials PET-MAD-XS and PET-MAD proposed forms, in 720 relaxations and short anneals. Those varied each crystal's translation and twin, the foreign atoms' places, those of a compound's unlike atoms, and the number of each lead's atoms at its face (by whole formula units), which come from or go to its bulk. 4 of 4 independent searches ended within 0.01 J/m² of PET-MAD's lowest. r²SCAN relaxed 12 forms, and the lowest that kept both leads' crystals whole is given, whose start PET-MAD had put 0.19 J/m² over its own. The faces, their orientation and the repeat were chosen, and the foreign atoms were kept at the join and from forming a gas's molecules, so their loss wasn't tried.", "resistance": "Landauer transmission at zero bias between two semi-infinite perfect crystals, from plane-wave PAW DFT in our DFT code, in r²SCAN, PBEsol, LAK (the meta-GGA of Lebeda, Aschebrock and Kümmel) and PBEsol+SOC (with spin–orbit coupling), all on one structure. The junction's potential comes from a slab of 262 atoms, with about 15 Å or more of each crystal, k-points that span 38 Å or more, a Gaussian smearing of 0.1 eV and no search for lower electronic states. Each crystal's potential comes from a bulk run of its own. The plane waves fade out smoothly around 360 eV in r²SCAN, 390 eV in PBEsol, 570 eV in LAK and 390 eV in PBEsol+SOC. The conductance per area, G, is averaged over the electrons' energies at 300 K, with the atoms at rest, and is summed over 100 inequivalent k-points in r²SCAN, on a fixed mesh of 14×14. With G₁ and G₂ the perfect crystals' ballistic conductances, the specific resistance is 1/G − (1/G₁ + 1/G₂)/2, a formula that takes the arriving electrons' directions to be randomised. 1 fΩ m² is 10⁻¹⁵ Ω m².", "adhesion": "The work of separation is the least that was found for a cut at the join, with the foreign atoms free to take any place on either face, so a fast crack may need more. The leads' atoms only relax after each such move, though that can rebuild a face. None comes from or goes to the bulk on parting, so the faces keep any vacancies of the join. The potentials relaxed 867 partings, and r²SCAN their best 6. Those came from two independent searches, whose works agreed within 0.01 J/m². They tried other places for the foreign atoms only in cuts that ran among them or within about a plane of the nearest, though then from any depth, and only relaxed the other cuts. Each half keeps the stack's plane lattice, and was shaken and relaxed by r²SCAN, with no other search for reconstructions. The energies are single points with 28 k-points and 0.15 eV of smearing, extrapolated to none, each with a search for lower electronic states, which tries other magnetic orders in r²SCAN only. PBEsol and RPBE use r²SCAN's structures, scaled evenly to their own mean volume of the two leads."}, "checks_and_errors": {"resistance": "This method missed its lab check. On sharp joins of 27 pairs of elemental metals, the main method differed from the resistances measured in cold, mostly sputtered multilayers by a factor of 1.8 on average, with 16 too high, and several off by over threefold. A magnet counted by a quarter of the sum of its two spins' resistances. Without the 4 pairs that mix most in those samples the mean factor was 1.6. Where two pairs' measurements differ by over 75%, it ordered them rightly 83% of the time. Through a layer of h-BN it was many orders of magnitude under the one measurement, whose transferred sheet may not have been in clean contact. We found no usable measurement for a conducting liner, a residue or a compound's join. As a second code, SIESTA with TBtrans repeated 88 of our smaller junctions in PBEsol, on the same structures and by the same formula. Of those, 53 had a liner or residue, and 81 were drawn at random. It gave no result on 2 more. It hadn't finished 2 more. Our DFT code's whole resistance differed from SIESTA's by a median 1.9%, and by at most 17%.", "adhesion": "Works of adhesion missed our lab check, on 12 similar pairs, nearly all with Cu. Clean cells at 0 K differed from the measurements, most of which were made hot, by 99% of their size on average (10 too high).", "our_tests_of_these_stacks": "In 12 stacks, longer leads with refined k-points moved the resistance by under 4%, but by 9% through graphene. In eight, denser k-points moved the work by under 1%. The structure is far less sure. Nearly tied forms have differed twofold in resistance. In ten such joins a repeat of 1.6 to 2 times the area, with nearly the same amount, changed the resistance by a median 11% and by up to 33%. It changed the work by a median 11% and by up to 43%, except that the weakest join's doubled. Those changes include any misses of the searches. In 12 drawn at random, a search of twice the effort from another seed ended over 0.01 J/m² lower twice and higher twice, by up to 0.09 J/m² (about 4% of a typical work). ", "limits": "A join with foreign atoms is in the lowest form that was found with the conductors' faces free to rearrange, and not as a process would leave it. Leads of one conductor are aligned or twinned, so their clean join has no ordinary grain boundary and little or no resistance, whereas two conductors' has its own. The repeat is too small for wide islands. Semilocal functionals can make an oxide or a halide conduct too well."}, "layers_in_r²SCAN": {"lower TaSi2": {"crystal": "C40", "surface_cells": 3, "principal_strains_in_the_plane_percent": [0.0, 0.0], "strain_along_the_normal_percent": 0.0}, "Cl": {"atoms": {"Cl": 4}, "atoms_per_nm2": 6.7, "range_of_their_heights_A": 1.72}, "upper TaSi2": {"crystal": "C40", "surface_cells": 3, "principal_strains_in_the_plane_percent": [0.0, 0.0], "strain_along_the_normal_percent": 0.0, "least_angle_between_its_closest_rows_and_those_of_the_crystal_below_deg": 0}, "the_conductor's_atoms_at_the_join_beyond_two_perfect_faces": 6}, "resistance": {"by_method": {"r²SCAN": {"specific_resistance_fOhm_m2": 10.2, "conductance_per_fOhm_m2": 0.07636, "perfect_crystal's_ballistic_conductance_per_fOhm_m2": 0.34, "percent_of_channels_reflected": 77.6, "change_in_the_resistance_on_every_other_k_point_percent": -4.5}, "PBEsol": {"specific_resistance_fOhm_m2": 9.41, "conductance_per_fOhm_m2": 0.08138, "perfect_crystal's_ballistic_conductance_per_fOhm_m2": 0.347, "percent_of_channels_reflected": 76.6, "change_in_the_resistance_on_every_other_k_point_percent": -5.1}, "LAK": {"specific_resistance_fOhm_m2": 10.7, "conductance_per_fOhm_m2": 0.07335, "perfect_crystal's_ballistic_conductance_per_fOhm_m2": 0.337, "percent_of_channels_reflected": 78.2, "change_in_the_resistance_on_every_other_k_point_percent": -4.4}, "PBEsol+SOC": {"specific_resistance_fOhm_m2": 9.25, "conductance_per_fOhm_m2": 0.08194, "perfect_crystal's_ballistic_conductance_per_fOhm_m2": 0.339, "percent_of_channels_reflected": 75.8, "change_in_the_resistance_on_every_other_k_point_percent": -1.8}}, "range_across_methods_as_percent_of_their_mean": 14.3, "what_it_adds_to_a_via_of_10_by_10_nm_in_r²SCAN_ohm": 102}, "adhesion": {"the weakest cut": {"Cl_atoms_on_each_half": {"lower": 2, "upper": 2}, "outer_layers_of_each_relaxed_half_ending_at_its_face": {"lower": "6 Si + 3 Ta / 1 Si + 1 Ta / 1 Cl / 1 Cl", "upper": "3 Si + 1 Cl + 1 Ta (over 0.8 Å) / 1 Cl"}, "work_functions_of_the_parted_faces_in_r²SCAN_eV": {"lower half": 4.81, "upper half": 5.35}}}, "other_low_forms": [{"r²SCAN_energy_over_the_given_form_J_m2": 0.087, "r²SCAN_specific_resistance_fOhm_m2": 8.13}, {"r²SCAN_energy_over_the_given_form_J_m2": 0.15, "the_conductor's_atoms_at_the_join_beyond_two_perfect_faces": 3, "r²SCAN_specific_resistance_fOhm_m2": 12.8}], "with_copper_for_comparison": {"Cu(111) | about 7.5 Cl atoms per nm² | Cu(111)": {"specific_resistance_fOhm_m2": {"r²SCAN": 3.69, "PBEsol": 2.92, "LAK": 4.34}}}, "bonds_and_charges_in_r²SCAN": {"Cl": {"its_atoms": {"Cl": {"atoms": 4, "mean_bader_charge_e": -0.65}}, "their_neighbours": {"Cl-Si": {"shortest_A": 2.79}, "Cl-Cl": {"shortest_A": 3.19}, "Cl-Ta": {"shortest_A": 2.41, "within_2.96_A": {"for_each_atom": 2.0, "mean_A": 2.52}}}, "the_leads'_atoms_that_it_touches_beyond_that_range": {"Ta": {"atoms": 6, "mean_bader_charge_e": 1.13}}}, "the leads' deeper relaxed planes": {"lower TaSi2": {"Si": {"atoms": 12, "mean_bader_charge_e": -0.48}, "Ta": {"atoms": 6, "mean_bader_charge_e": 0.95}}, "upper TaSi2": {"Ta": {"atoms": 6, "mean_bader_charge_e": 0.94}, "Si": {"atoms": 12, "mean_bader_charge_e": -0.48}}}, "net_bader_charge_e_per_nm2": {"Cl": -4.4}}, "notes": ["From the bottom up, the repeat's layers of atoms around the Cl are 6 Si + 3 Ta / 3 Cl + 1 Si + 1 Ta / 3 Si + 1 Cl + 1 Ta (over 0.8 Å) / 6 Si + 3 Ta, with 2.3, 2.3 and 2.0 Å between their mean heights. The plane there that the fewest bonds between the leads' atoms cross has 11% as many as in the lower crystal, counting a bond as fading from 2.68 to 2.99 Å.", "On parting, 1 Ta of the leads moved by over 1 Å (up to 4.0), and the work includes whatever that rebuilding gains."], "structure": {"about": "The relaxed slab. Its first 18 atoms and its next 18 are perfect crystal, which the lower and the upper lead continue.", "cell_A": [[8.2734, 0.0, 0.0], [-4.1367, 7.1649, 0.0], [0.0, 0.0, 38.0]], "atoms_A": [["Si", 1.413, 0.059, 8.686], ["Si", 1.413, 4.836, 8.686], ["Si", 5.55, 2.447, 8.686], ["Si", 2.724, 7.106, 8.686], ["Si", -1.413, 4.717, 8.686], ["Si", 2.724, 2.329, 8.686], ["Ta", 4.137, 4.777, 8.686], ["Ta", 0.0, 2.388, 8.686], ["Ta", 4.137, 0.0, 8.686], ["Si", 0.758, 1.194, 6.5], ["Si", 0.758, 5.971, 6.5], ["Si", 4.894, 3.582, 6.5], ["Si", 3.379, 5.971, 6.5], ["Si", -0.758, 3.582, 6.5], ["Si", 3.379, 1.194, 6.5], ["Ta", 6.205, 1.194, 6.5], ["Ta", -2.068, 5.971, 6.5], ["Ta", 2.068, 3.582, 6.5], ["Ta", 2.36, 5.98, 28.411], ["Ta", -1.776, 3.592, 28.411], ["Ta", 2.36, 1.204, 28.411], ["Si", 5.084, 1.263, 28.411], ["Si", -3.189, 6.04, 28.411], ["Si", 0.947, 3.651, 28.411], ["Si", 3.773, 3.533, 28.411], ["Si", -0.363, 1.145, 28.411], ["Si", -0.363, 5.921, 28.411], ["Ta", 4.429, 0.01, 30.597], ["Ta", 4.429, 4.786, 30.597], ["Ta", 0.292, 2.398, 30.597], ["Si", 1.603, 4.786, 30.597], ["Si", 5.739, 2.398, 30.597], ["Si", 1.603, 0.01, 30.597], ["Si", 7.255, 0.01, 30.597], ["Si", -1.019, 4.786, 30.597], ["Si", 3.118, 2.398, 30.597], ["Si", 1.302, 0.012, 15.24], ["Si", 1.376, 4.865, 15.361], ["Si", 5.507, 2.426, 15.142], ["Si", 2.789, 7.115, 15.216], ["Si", -1.216, 4.783, 15.172], ["Si", 2.672, 2.222, 15.325], ["Ta", 4.161, 4.751, 15.275], ["Ta", -0.038, 2.397, 15.304], ["Ta", 4.148, 0.022, 15.237], ["Si", 0.754, 1.206, 13.098], ["Si", 0.766, 5.988, 13.056], ["Si", 4.882, 3.616, 13.064], ["Si", 3.379, 5.96, 13.086], ["Si", -0.737, 3.561, 13.07], ["Si", 3.377, 1.171, 13.064], ["Ta", 6.199, 1.19, 13.009], ["Ta", -2.064, 5.971, 13.022], ["Ta", 2.088, 3.58, 13.123], ["Si", -2.718, 4.718, 10.859], ["Si", 1.419, 2.348, 10.883], ["Si", 1.416, 7.092, 10.86], ["Si", -1.413, 2.451, 10.859], ["Si", 2.718, 0.067, 10.864], ["Si", 2.72, 4.818, 10.88], ["Ta", 0.0, 0.004, 10.888], ["Ta", 0.001, 4.779, 10.871], ["Ta", 4.14, 2.385, 10.882], ["Ta", 2.362, 5.956, 21.904], ["Ta", -1.761, 3.591, 21.809], ["Ta", 2.326, 1.21, 21.733], ["Si", 5.273, 1.095, 21.856], ["Si", -3.295, 6.071, 21.839], ["Si", 0.913, 3.75, 21.897], ["Si", 3.721, 3.693, 21.872], ["Si", -0.455, 1.114, 21.836], ["Si", -0.28, 5.958, 21.86], ["Ta", 4.417, 0.019, 24.079], ["Ta", 4.444, 4.784, 24.073], ["Ta", 0.29, 2.39, 24.03], ["Si", 1.598, 4.808, 24.072], ["Si", 5.734, 2.398, 23.998], ["Si", 1.618, 0.03, 23.975], ["Si", 3.124, 7.149, 24.073], ["Si", -1.036, 4.785, 23.997], ["Si", 3.109, 2.381, 23.973], ["Ta", 2.36, 3.584, 26.219], ["Ta", 6.498, 1.209, 26.226], ["Ta", -1.781, 5.984, 26.212], ["Si", 0.935, 5.919, 26.242], ["Si", 5.081, 3.527, 26.231], ["Si", 0.95, 1.148, 26.217], ["Si", 3.781, 6.043, 26.241], ["Si", -0.366, 3.647, 26.219], ["Si", 3.773, 1.271, 26.231], ["Si", 1.8, 3.398, 17.204], ["Cl", 2.325, 6.011, 19.362], ["Ta", 4.295, 2.437, 17.385], ["Cl", 4.017, 0.058, 17.719], ["Si", 0.133, 2.517, 19.992], ["Si", -1.778, 5.99, 20.144], ["Cl", 6.936, 2.11, 17.653], ["Si", 4.579, 2.431, 20.077], ["Ta", 2.318, 3.631, 19.708], ["Cl", 4.936, 4.816, 17.643]]}, "run_times": ["r²SCAN relaxation of a bulk crystal, in our DFT code (9 atoms): 10 s on 16 vCPUs (AMD EPYC).", "r²SCAN relaxation of the bulk crystals on their common plane lattice, in our DFT code (9 atoms): 22 s on 16 vCPUs (AMD EPYC).", "search for the stack's forms with the learned potentials PET-MAD-XS and PET-MAD, 4 runs (94 atoms): 764 to 966 s each on 16 vCPUs (Intel Xeon).", "r²SCAN relaxation of the stack, in our DFT code, 12 runs (91 to 100 atoms): 144 to 1,220 s each on 16 vCPUs (AMD EPYC, Intel Xeon, Intel Xeon 6975P-C, Intel Xeon Platinum 8259CL).", "r²SCAN single point of a strained bulk crystal, in our DFT code (9 atoms): 95 s on 16 vCPUs (Intel Xeon).", "r²SCAN single point, in our DFT code, 5 runs (49 to 100 atoms): 760 to 5,818 s each on 16 vCPUs (AMD EPYC, Intel Xeon, Intel Xeon 6975P-C).", "search for the weakest cut with the learned potentials PET-MAD-XS and PET-MAD, 2 runs (100 atoms): 240 to 672 s each on 16 vCPUs (Intel Xeon).", "r²SCAN relaxation of one of the parted halves, in our DFT code, 12 runs (49 to 51 atoms): 86 to 309 s each on 16 vCPUs (AMD EPYC, Intel Xeon).", "PBEsol relaxation of a bulk crystal, in our DFT code (9 atoms): 11 s on 16 vCPUs (AMD EPYC).", "PBEsol single point, in our DFT code, 3 runs (49 to 100 atoms): 222 to 788 s each on 16 vCPUs (AMD EPYC, Intel Xeon).", "RPBE relaxation of a bulk crystal, in our DFT code (9 atoms): 15 s on 16 vCPUs (AMD EPYC).", "RPBE single point, in our DFT code, 3 runs (49 to 100 atoms): 224 to 628 s each on 16 vCPUs (AMD EPYC, Intel Xeon).", "r²SCAN transmission in our DFT code, 5 runs (259 to 262 atoms): 91 to 325 s each on one H100.", "PBEsol transmission in our DFT code (262 atoms): 110 s on one H100.", "LAK transmission in our DFT code (262 atoms): 178 s on one H100.", "PBEsol+SOC transmission in our DFT code (262 atoms): 568 s on one H100."]}